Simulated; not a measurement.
{"series": "the step X–H + H′₂ → X–H′ + HH′ (X is the site's own atom), at the dangling bonds in a stack of GeO₂ on Ge(001)", "what_changes": "the site", "about": "These values are gathered from the members' own records, and the series may have further members that aren't given here. A pair of members is compared in the methods that have both. The methods disagree on it if two put it in opposite orders, each by more than any stated margin, and it's otherwise too close to tell if one is within that margin. Signs are counted likewise. A percentage is null where the mean size is within the margin. Agreement between methods doesn't show that they're right.", "quantities": [{"quantity": "the barrier from the start, in eV", "methods_and_checks": ["Plane-wave PAW DFT, with waves that fade out about a cutoff of 510 eV and end at 561, the one k-point (¼, ¼, ¼) and 0.01 eV of Gaussian smearing. A learned potential proposed each route, and r²SCAN and HSE06 each relaxed its ends and its elastic band, unless a member's note says otherwise. The other hybrids are single points on HSE06's path, and the other functionals on r²SCAN's. Each member has its own lowest route, so the partner atoms can differ, as well as what the series changes. A route has a start and an end. Each is this route's own local minimum, with the reactants or the products side by side, and their lowest form can lie well under it. Against 10 measured activation energies of H₂'s reaction with dangling bonds and of the H's loss, with zero-point terms, HSE06 was 0.35 eV off on average (16% of their size). That missed our marks, but beat predicting no change between like cases. The others' mean misses were: HISS 0.36 eV (17%), r²SCAN 0.39 eV (18%). At the Si and Ge of a channel, its barriers counted from H₂ in the gas were on average 0.33 eV too low (21%), and its energies to free an H atom 0.48 eV too high (18%). Some of the measured barriers count from H₂ dissolved in the oxide, which could move that first error by 0.1 eV (6%) either way. Those are all in Si, SiGe, SiC or SiO₂, and no other material's, passivant's or step's energy was checked."], "members": [{"member": "a dangling bond on Ge, backed by three Ge, at H101, 1.5 Å into the Ge from interface 2, Ge(001) under GeO₂", "note": "In HSE06 the path passes a well of at least 0.22 eV, so it is more than one step, and only one of its tops was climbed.", "HSE06": 1.92, "HISS": 2.2, "r²SCAN": 1.85, "r²SCAN+rVV10": 1.84, "RPBE": 1.66}, {"member": "a dangling bond on Ge, backed by three Ge, at H98, 0.9 Å into the Ge from interface 1, Ge(001) under GeO₂", "HSE06": 2.91, "HISS": 3.14, "r²SCAN": 2.88, "r²SCAN+rVV10": 2.87, "RPBE": 2.72}, {"member": "a dangling bond on Ge, backed by three O, at H104, 3.7 Å into the amorphous GeO₂ from interface 2, Ge(001) under GeO₂", "note": "In r²SCAN another route's end, with the products placed otherwise, lies 0.29 eV under this one's, so the barrier from there is that much higher.", "HSE06": 3.26, "HISS": 3.42, "r²SCAN": 3.16, "r²SCAN+rVV10": 3.13, "RPBE": 3.32}, {"member": "a dangling bond on Ge, backed by two Ge and one O, at H99, 0.9 Å into the Ge from interface 1, Ge(001) under GeO₂", "note": "In HSE06 and r²SCAN the program warned that an end may lie above its minimum, which would make the barrier from it too low. In HSE06 the path passes a well of at least 0.48 eV, so it is more than one step, and only one of its tops was climbed. In r²SCAN the path passes a well of at least 0.51 eV, so it is more than one step, and only one of its tops was climbed. In r²SCAN the path dips at least 0.05 eV under its end on that side of the top, so the barrier from that dip is higher.", "HSE06": 2.55, "HISS": 2.85, "r²SCAN": 2.48, "r²SCAN+rVV10": 2.46, "RPBE": 2.29}, {"member": "a dangling bond on O, backed by one Ge, at H106, 5.0 Å into the amorphous GeO₂ from interface 2, Ge(001) under GeO₂", "HSE06": 2.86, "HISS": 3.04, "r²SCAN": 2.78, "r²SCAN+rVV10": 2.77, "RPBE": 2.74}], "agreement": {"margin": 0.05, "all methods": {"on_each_member's_sign": {"agree": 5, "disagree": 0}, "on_each_pair's_order": {"agree": 9, "disagree": 0, "too_close_to_tell": 1}}, "HISS against HSE06": {"on_each_member's_sign": {"agree": 5, "disagree": 0}, "on_each_pair's_order": {"agree": 9, "disagree": 0, "too_close_to_tell": 1}, "mean_difference": 0.23, "mean_absolute_difference_as_percent_of_the_mean_size": 8.5, "mean_absolute_difference_in_changes_between_members_as_percent_of_their_mean_size": 12.5}, "r²SCAN against HSE06": {"on_each_member's_sign": {"agree": 5, "disagree": 0}, "on_each_pair's_order": {"agree": 9, "disagree": 0, "too_close_to_tell": 1}, "mean_difference": -0.07, "mean_absolute_difference_as_percent_of_the_mean_size": 2.6, "mean_absolute_difference_in_changes_between_members_as_percent_of_their_mean_size": 4.9}, "r²SCAN+rVV10 against HSE06": {"on_each_member's_sign": {"agree": 5, "disagree": 0}, "on_each_pair's_order": {"agree": 9, "disagree": 0, "too_close_to_tell": 1}, "mean_difference": -0.086, "mean_absolute_difference_as_percent_of_the_mean_size": 3.2, "mean_absolute_difference_in_changes_between_members_as_percent_of_their_mean_size": 6.2}, "RPBE against HSE06": {"on_each_member's_sign": {"agree": 5, "disagree": 0}, "on_each_pair's_order": {"agree": 9, "disagree": 0, "too_close_to_tell": 1}, "mean_difference": -0.154, "mean_absolute_difference_as_percent_of_the_mean_size": 6.6, "mean_absolute_difference_in_changes_between_members_as_percent_of_their_mean_size": 25.7}}}, {"quantity": "the reverse barrier, in eV", "methods_and_checks": ["Plane-wave PAW DFT, with waves that fade out about a cutoff of 510 eV and end at 561, the one k-point (¼, ¼, ¼) and 0.01 eV of Gaussian smearing. A learned potential proposed each route, and r²SCAN and HSE06 each relaxed its ends and its elastic band, unless a member's note says otherwise. The other hybrids are single points on HSE06's path, and the other functionals on r²SCAN's. Each member has its own lowest route, so the partner atoms can differ, as well as what the series changes. A route has a start and an end. Each is this route's own local minimum, with the reactants or the products side by side, and their lowest form can lie well under it. Against 10 measured activation energies of H₂'s reaction with dangling bonds and of the H's loss, with zero-point terms, HSE06 was 0.35 eV off on average (16% of their size). That missed our marks, but beat predicting no change between like cases. The others' mean misses were: HISS 0.36 eV (17%), r²SCAN 0.39 eV (18%). At the Si and Ge of a channel, its barriers counted from H₂ in the gas were on average 0.33 eV too low (21%), and its energies to free an H atom 0.48 eV too high (18%). Some of the measured barriers count from H₂ dissolved in the oxide, which could move that first error by 0.1 eV (6%) either way. Those are all in Si, SiGe, SiC or SiO₂, and no other material's, passivant's or step's energy was checked."], "members": [{"member": "a dangling bond on Ge, backed by three Ge, at H101, 1.5 Å into the Ge from interface 2, Ge(001) under GeO₂", "note": "In HSE06 the path passes a well of at least 0.22 eV, so it is more than one step, and only one of its tops was climbed.", "HSE06": 1.9, "HISS": 2.2, "r²SCAN": 1.84, "r²SCAN+rVV10": 1.83, "RPBE": 1.64}, {"member": "a dangling bond on Ge, backed by three Ge, at H98, 0.9 Å into the Ge from interface 1, Ge(001) under GeO₂", "HSE06": 2.96, "HISS": 3.18, "r²SCAN": 2.9, "r²SCAN+rVV10": 2.89, "RPBE": 2.86}, {"member": "a dangling bond on Ge, backed by three O, at H104, 3.7 Å into the amorphous GeO₂ from interface 2, Ge(001) under GeO₂", "note": "In r²SCAN another route's end, with the products placed otherwise, lies 0.29 eV under this one's, so the barrier from there is that much higher.", "HSE06": 2.93, "HISS": 3.13, "r²SCAN": 2.86, "r²SCAN+rVV10": 2.85, "RPBE": 2.78}, {"member": "a dangling bond on Ge, backed by two Ge and one O, at H99, 0.9 Å into the Ge from interface 1, Ge(001) under GeO₂", "note": "In HSE06 and r²SCAN the program warned that an end may lie above its minimum, which would make the barrier from it too low. In HSE06 the path passes a well of at least 0.48 eV, so it is more than one step, and only one of its tops was climbed. In r²SCAN the path passes a well of at least 0.51 eV, so it is more than one step, and only one of its tops was climbed. In r²SCAN the path dips at least 0.05 eV under its end on that side of the top, so the barrier from that dip is higher.", "HSE06": 2.74, "HISS": 3.0, "r²SCAN": 2.67, "r²SCAN+rVV10": 2.65, "RPBE": 2.54}, {"member": "a dangling bond on O, backed by one Ge, at H106, 5.0 Å into the amorphous GeO₂ from interface 2, Ge(001) under GeO₂", "HSE06": 2.86, "HISS": 3.04, "r²SCAN": 2.78, "r²SCAN+rVV10": 2.77, "RPBE": 2.74}], "agreement": {"margin": 0.05, "all methods": {"on_each_member's_sign": {"agree": 5, "disagree": 0}, "on_each_pair's_order": {"agree": 7, "disagree": 0, "too_close_to_tell": 3}}, "HISS against HSE06": {"on_each_member's_sign": {"agree": 5, "disagree": 0}, "on_each_pair's_order": {"agree": 8, "disagree": 0, "too_close_to_tell": 2}, "mean_difference": 0.232, "mean_absolute_difference_as_percent_of_the_mean_size": 8.7, "mean_absolute_difference_in_changes_between_members_as_percent_of_their_mean_size": 13.0}, "r²SCAN against HSE06": {"on_each_member's_sign": {"agree": 5, "disagree": 0}, "on_each_pair's_order": {"agree": 9, "disagree": 0, "too_close_to_tell": 1}, "mean_difference": -0.068, "mean_absolute_difference_as_percent_of_the_mean_size": 2.5, "mean_absolute_difference_in_changes_between_members_as_percent_of_their_mean_size": 2.2}, "r²SCAN+rVV10 against HSE06": {"on_each_member's_sign": {"agree": 5, "disagree": 0}, "on_each_pair's_order": {"agree": 9, "disagree": 0, "too_close_to_tell": 1}, "mean_difference": -0.08, "mean_absolute_difference_as_percent_of_the_mean_size": 3.0, "mean_absolute_difference_in_changes_between_members_as_percent_of_their_mean_size": 2.6}, "RPBE against HSE06": {"on_each_member's_sign": {"agree": 5, "disagree": 0}, "on_each_pair's_order": {"agree": 8, "disagree": 0, "too_close_to_tell": 2}, "mean_difference": -0.166, "mean_absolute_difference_as_percent_of_the_mean_size": 6.2, "mean_absolute_difference_in_changes_between_members_as_percent_of_their_mean_size": 17.3}}}, {"quantity": "the reaction energy, in eV", "methods_and_checks": ["Plane-wave PAW DFT, with waves that fade out about a cutoff of 510 eV and end at 561, the one k-point (¼, ¼, ¼) and 0.01 eV of Gaussian smearing. A learned potential proposed each route, and r²SCAN and HSE06 each relaxed its ends and its elastic band, unless a member's note says otherwise. The other hybrids are single points on HSE06's path, and the other functionals on r²SCAN's. Each member has its own lowest route, so the partner atoms can differ, as well as what the series changes. A route has a start and an end. Each is this route's own local minimum, with the reactants or the products side by side, and their lowest form can lie well under it. Against 10 measured activation energies of H₂'s reaction with dangling bonds and of the H's loss, with zero-point terms, HSE06 was 0.35 eV off on average (16% of their size). That missed our marks, but beat predicting no change between like cases. The others' mean misses were: HISS 0.36 eV (17%), r²SCAN 0.39 eV (18%). At the Si and Ge of a channel, its barriers counted from H₂ in the gas were on average 0.33 eV too low (21%), and its energies to free an H atom 0.48 eV too high (18%). Some of the measured barriers count from H₂ dissolved in the oxide, which could move that first error by 0.1 eV (6%) either way. Those are all in Si, SiGe, SiC or SiO₂, and no other material's, passivant's or step's energy was checked."], "members": [{"member": "a dangling bond on Ge, backed by three Ge, at H101, 1.5 Å into the Ge from interface 2, Ge(001) under GeO₂", "note": "In HSE06 the path passes a well of at least 0.22 eV, so it is more than one step, and only one of its tops was climbed.", "HSE06": 0.01, "HISS": 0.01, "r²SCAN": 0.01, "r²SCAN+rVV10": 0.01, "RPBE": 0.02}, {"member": "a dangling bond on Ge, backed by three Ge, at H98, 0.9 Å into the Ge from interface 1, Ge(001) under GeO₂", "HSE06": -0.06, "HISS": -0.04, "r²SCAN": -0.03, "r²SCAN+rVV10": -0.02, "RPBE": -0.13}, {"member": "a dangling bond on Ge, backed by three O, at H104, 3.7 Å into the amorphous GeO₂ from interface 2, Ge(001) under GeO₂", "note": "In r²SCAN another route's end, with the products placed otherwise, lies 0.29 eV under this one's, so the barrier from there is that much higher.", "HSE06": 0.33, "HISS": 0.29, "r²SCAN": 0.29, "r²SCAN+rVV10": 0.28, "RPBE": 0.54}, {"member": "a dangling bond on Ge, backed by two Ge and one O, at H99, 0.9 Å into the Ge from interface 1, Ge(001) under GeO₂", "note": "In HSE06 and r²SCAN the program warned that an end may lie above its minimum, which would make the barrier from it too low. In HSE06 the path passes a well of at least 0.48 eV, so it is more than one step, and only one of its tops was climbed. In r²SCAN the path passes a well of at least 0.51 eV, so it is more than one step, and only one of its tops was climbed. In r²SCAN the path dips at least 0.05 eV under its end on that side of the top, so the barrier from that dip is higher.", "HSE06": -0.19, "HISS": -0.16, "r²SCAN": -0.19, "r²SCAN+rVV10": -0.19, "RPBE": -0.26}, {"member": "a dangling bond on O, backed by one Ge, at H106, 5.0 Å into the amorphous GeO₂ from interface 2, Ge(001) under GeO₂", "HSE06": 0.0, "HISS": 0.0, "r²SCAN": 0.0, "r²SCAN+rVV10": 0.0, "RPBE": 0.0}], "agreement": {"margin": 0.05, "all methods": {"on_each_member's_sign": {"agree": 2, "disagree": 0, "too_close_to_tell": 3}, "on_each_pair's_order": {"agree": 7, "disagree": 0, "too_close_to_tell": 3}}, "HISS against HSE06": {"on_each_member's_sign": {"agree": 2, "disagree": 0, "too_close_to_tell": 3}, "on_each_pair's_order": {"agree": 7, "disagree": 0, "too_close_to_tell": 3}, "mean_difference": 0.002, "mean_absolute_difference_as_percent_of_the_mean_size": 15.3, "mean_absolute_difference_in_changes_between_members_as_percent_of_their_mean_size": 14.4}, "r²SCAN against HSE06": {"on_each_member's_sign": {"agree": 2, "disagree": 0, "too_close_to_tell": 3}, "on_each_pair's_order": {"agree": 7, "disagree": 0, "too_close_to_tell": 3}, "mean_difference": -0.002, "mean_absolute_difference_as_percent_of_the_mean_size": 11.9, "mean_absolute_difference_in_changes_between_members_as_percent_of_their_mean_size": 12.6}, "r²SCAN+rVV10 against HSE06": {"on_each_member's_sign": {"agree": 2, "disagree": 0, "too_close_to_tell": 3}, "on_each_pair's_order": {"agree": 7, "disagree": 0, "too_close_to_tell": 3}, "mean_difference": -0.002, "mean_absolute_difference_as_percent_of_the_mean_size": 15.3, "mean_absolute_difference_in_changes_between_members_as_percent_of_their_mean_size": 16.2}, "RPBE against HSE06": {"on_each_member's_sign": {"agree": 3, "disagree": 0, "too_close_to_tell": 2}, "on_each_pair's_order": {"agree": 9, "disagree": 0, "too_close_to_tell": 1}, "mean_difference": 0.016, "mean_absolute_difference_as_percent_of_the_mean_size": 61.0, "mean_absolute_difference_in_changes_between_members_as_percent_of_their_mean_size": 57.7}}}, {"quantity": "the top's height over the separated reactants, with the site neutral, any molecule in the gas and any carrier at the band edge of Ge, in eV", "methods_and_checks": ["Plane-wave PAW DFT, with waves that fade out about a cutoff of 510 eV and end at 561, the one k-point (¼, ¼, ¼) and 0.01 eV of Gaussian smearing. A learned potential proposed each route, and r²SCAN and HSE06 each relaxed its ends and its elastic band, unless a member's note says otherwise. The other hybrids are single points on HSE06's path, and the other functionals on r²SCAN's. Each member has its own lowest route, so the partner atoms can differ, as well as what the series changes. A route has a start and an end. Each is this route's own local minimum, with the reactants or the products side by side, and their lowest form can lie well under it. Against 10 measured activation energies of H₂'s reaction with dangling bonds and of the H's loss, with zero-point terms, HSE06 was 0.35 eV off on average (16% of their size). That missed our marks, but beat predicting no change between like cases. The others' mean misses were: HISS 0.36 eV (17%), r²SCAN 0.39 eV (18%). At the Si and Ge of a channel, its barriers counted from H₂ in the gas were on average 0.33 eV too low (21%), and its energies to free an H atom 0.48 eV too high (18%). Some of the measured barriers count from H₂ dissolved in the oxide, which could move that first error by 0.1 eV (6%) either way. Those are all in Si, SiGe, SiC or SiO₂, and no other material's, passivant's or step's energy was checked."], "members": [{"member": "a dangling bond on Ge, backed by three Ge, at H101, 1.5 Å into the Ge from interface 2, Ge(001) under GeO₂", "note": "In HSE06 the path passes a well of at least 0.22 eV, so it is more than one step, and only one of its tops was climbed.", "HSE06": 2.23, "HISS": 2.45, "r²SCAN": 2.08, "r²SCAN+rVV10": 1.96, "RPBE": 2.27}, {"member": "a dangling bond on Ge, backed by three Ge, at H98, 0.9 Å into the Ge from interface 1, Ge(001) under GeO₂", "HSE06": 3.14, "HISS": 3.32, "r²SCAN": 3.02, "r²SCAN+rVV10": 2.9, "RPBE": 3.23}, {"member": "a dangling bond on Ge, backed by three O, at H104, 3.7 Å into the amorphous GeO₂ from interface 2, Ge(001) under GeO₂", "note": "In r²SCAN another route's end, with the products placed otherwise, lies 0.29 eV under this one's, so the barrier from there is that much higher.", "HSE06": 3.25, "HISS": 3.39, "r²SCAN": 3.11, "r²SCAN+rVV10": 2.99, "RPBE": 3.4}, {"member": "a dangling bond on Ge, backed by two Ge and one O, at H99, 0.9 Å into the Ge from interface 1, Ge(001) under GeO₂", "note": "In HSE06 and r²SCAN the program warned that an end may lie above its minimum, which would make the barrier from it too low. In HSE06 the path passes a well of at least 0.48 eV, so it is more than one step, and only one of its tops was climbed. In r²SCAN the path passes a well of at least 0.51 eV, so it is more than one step, and only one of its tops was climbed. In r²SCAN the path dips at least 0.05 eV under its end on that side of the top, so the barrier from that dip is higher.", "HSE06": 2.99, "HISS": 3.21, "r²SCAN": 2.84, "r²SCAN+rVV10": 2.72, "RPBE": 3.06}, {"member": "a dangling bond on O, backed by one Ge, at H106, 5.0 Å into the amorphous GeO₂ from interface 2, Ge(001) under GeO₂", "HSE06": 2.85, "HISS": 3.02, "r²SCAN": 2.73, "r²SCAN+rVV10": 2.63, "RPBE": 2.82}], "agreement": {"margin": 0.05, "all methods": {"on_each_member's_sign": {"agree": 5, "disagree": 0}, "on_each_pair's_order": {"agree": 10, "disagree": 0}}, "HISS against HSE06": {"on_each_member's_sign": {"agree": 5, "disagree": 0}, "on_each_pair's_order": {"agree": 10, "disagree": 0}, "mean_difference": 0.186, "mean_absolute_difference_as_percent_of_the_mean_size": 6.4, "mean_absolute_difference_in_changes_between_members_as_percent_of_their_mean_size": 9.0}, "r²SCAN against HSE06": {"on_each_member's_sign": {"agree": 5, "disagree": 0}, "on_each_pair's_order": {"agree": 10, "disagree": 0}, "mean_difference": -0.136, "mean_absolute_difference_as_percent_of_the_mean_size": 4.7, "mean_absolute_difference_in_changes_between_members_as_percent_of_their_mean_size": 3.9}, "r²SCAN+rVV10 against HSE06": {"on_each_member's_sign": {"agree": 5, "disagree": 0}, "on_each_pair's_order": {"agree": 10, "disagree": 0}, "mean_difference": -0.252, "mean_absolute_difference_as_percent_of_the_mean_size": 8.7, "mean_absolute_difference_in_changes_between_members_as_percent_of_their_mean_size": 5.6}, "RPBE against HSE06": {"on_each_member's_sign": {"agree": 5, "disagree": 0}, "on_each_pair's_order": {"agree": 10, "disagree": 0}, "mean_difference": 0.064, "mean_absolute_difference_as_percent_of_the_mean_size": 2.6, "mean_absolute_difference_in_changes_between_members_as_percent_of_their_mean_size": 17.6}}}]}